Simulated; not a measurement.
{"material": "Two layers of CdI₂-type ZnBr₂, antiparallel", "series": ["One layer on CdI₂-type ZnBr₂, antiparallel, on a common lattice: the upper layer changes", "CdI₂-type ZnBr₂ on one layer, antiparallel, on a common lattice: the lower layer changes", "Bilayers of one compound, octahedral (T), in which one layer is the mirror image of the other: the compound changes"], "method": "Plane-wave PAW DFT in VASP, with static nuclei and a dipole correction, for a free-standing stack. It's relaxed in r²SCAN+rVV10 at 480 eV and 12×12 k-points, and again in each of rev-vdW-DF2, optB86b-vdW and LDA, on that method's own lattice. The lattice is the lone layer's. HSE06-D3(BJ) gives single points on the r²SCAN+rVV10 structures, at 350 eV and 9×9 k-points. Levels are generalised Kohn–Sham ones, on the mesh and the lines of symmetry, or for HSE06 on its mesh and at the main method's edges and valleys. Spin–orbit coupling is left out unless it's named, and starts with spin were tried in r²SCAN+rVV10. Each layer's type of structure is assumed, and it may never have been made in that form. The whole upper layer is shifted along the cell's long diagonal, and at each shift only its mean place in the plane is held. Each stacking keeps its symmetry, which in the hollows is threefold. Barriers and stresses are read from a Fourier series through those energies and slopes. Real bilayers switch by moving their walls, so the barrier gives no coercive field. The FFT grids are set by hand, so that compared runs share them, and VASP warns wherever one is under its accurate size.", "definitions": "In the eclipsed stacking the facing anions lie over each other, and the hollow ones are a third and two thirds of the cell's long diagonal from it. A stacking's letters are its planes' sites from the bottom, with capitals for the anions and a space between layers. Two layers are parallel if the sites run the same way from the first plane of each to its second. The binding energy is against the layers alone on the same lattice, per area of one interface, and a spacing is between the facing planes of atoms. The potential's step is the electrostatic potential in the vacuum above less that below, and so is positive where the dipole points up. An electron's vacuum level is that much higher below than above. The polarisation is the dipole per area, which is ε₀ times the step. The moved electrons are those that cross the middle of a gap as the layers are put together.", "known_errors": ["Against measurements, r²SCAN+rVV10's mean absolute error, as a share of their mean, is 16% for the steps of BN's and four dichalcogenides' parallel stacks of 2 to 6 layers (chiefly Wang et al., arXiv:2108.07659, and Cao et al., arXiv:2407.20303; 14 values, mostly too low; 18% in changes between like cases, with 13 of 16 the right way; mark met); 2.8% for a BN bilayer's steps up to 1.7 GPa (arXiv:2609.30491; 5 values, mostly too high; 13% in changes between like cases, with 10 of 10 the right way; mark met); 6% for the splittings at K between the layers of WSe₂ (2 values; 36% in changes between like cases, with 1 of 1 the right way; mark met); 7% for bilayers' shear modes (10 values, mostly too low; 29% in changes between like cases, with 4 of 4 the right way; mark met); 6% for their breathing modes (7 values, mostly too low; 48% in changes between like cases, with 5 of 5 the right way; mark met); 51% for a shear wall's width in WS₂ (Weston et al., arXiv:1911.12664, who don't define it; 1 value, too high; mark missed); 0.3% for hexagonal layers' lattice constants, against their bulk crystals' (11 values, mostly too high; 2.2% in changes between like cases, with 53 of 53 the right way; mark met); 1.6% for the distances between layers' middles, against their bulk crystals' (13 values, mostly too high; 3.4% in changes between like cases, with 67 of 67 the right way; mark met). The marks are our own, and were set beforehand.", "Barriers and binding energies weren't checked against measurements. In an early sample of these bilayers, the bridge's energy differs from the RPA's by 6% (40 cases, and 30% at worst) in r²SCAN+rVV10, and by 77% (40 cases, mostly above, and 124% at worst) in HSE06-D3(BJ). Neither the RPA nor HSE06-D3(BJ) has its own spacings, on which that energy depends steeply.", "The LDA has no long-range dispersion. Its binding energies in an early sample of bilayers differ from r²SCAN+rVV10's by 34% (144 cases, mostly below, and 50% at worst).", "In an early sample, Quantum ESPRESSO differs from VASP by 7% (47 cases, mostly below, and at worst −9.9 against +1.9 mV) in the step, and 11% (56 cases, mostly below, and 18% at worst) in the bridge's energy. Each such percentage is the sum of the differences' sizes over the sum of the values'. A later case can differ by more than the sample's worst.", "A Janus layer's own step differs between the codes through Quantum ESPRESSO's potentials, which were made for PBE. In one MoSSe layer its step is 11% under VASP's with PseudoDojo's and 5% over with SG15's, while harder potentials move VASP's by under 2%.", "Band edges and gaps weren't checked against measurements. These methods' gaps, HSE06's included, are usually under a free layer's quasiparticle gap."], "doubts": ["Some of these results are doubtful; see the notes after them."], "layers_from_the_bottom": [{"layer": "CdI₂-type ZnBr₂", "structure": "octahedral (T)", "r²SCAN+rVV10": {"own_lattice_constant_A": 3.724, "strain_percent": 0.0, "size_of_its_own_step_V": 0.0}}], "symmetry": "The two hollow stackings are each other's mirror images, with the same energy and opposite dipoles. So only the first is listed, and the bridge and the eclipsed stacking have no vertical dipole.", "lattice_constant_A": {"r²SCAN+rVV10": 3.724, "rev-vdW-DF2": 3.744, "optB86b-vdW": 3.734, "LDA": 3.654}, "binding_energy_in_the_lower_hollow_meV_per_A2": {"r²SCAN+rVV10": 12.72, "LDA": 7.56}, "stackings": {"first hollow": {"sites": "AbC AcB", "spacing_A": {"r²SCAN+rVV10": 3.294, "rev-vdW-DF2": 3.256, "optB86b-vdW": 3.249, "LDA": 3.149}, "potential's_step_mV": {"r²SCAN+rVV10": 0.8, "rev-vdW-DF2": 6.3, "optB86b-vdW": 5.9, "LDA": 7.2, "HSE06-D3(BJ)": 0.9}, "upward_force_left_on_the_upper_layer_eV_per_A_per_cell": {"HSE06-D3(BJ)": -0.039}, "electrons_moved_up_1e12_per_cm2": {"r²SCAN+rVV10": [-0.09]}, "rise_of_the_mean_potential_at_the_atoms_between_the_layers_mV": {"r²SCAN+rVV10": 1.9, "rev-vdW-DF2": 6.6, "rev-vdW-DF2 with spin–orbit coupling": 6.7, "optB86b-vdW": 6.2, "LDA": 7.5, "HSE06": 1.7}, "shear_mode_of_rigid_layers_per_cm": {"r²SCAN+rVV10": 13.4, "rev-vdW-DF2": 13.4, "optB86b-vdW": 13.7, "LDA": 13.7}, "breathing_mode_of_rigid_layers_per_cm": {"r²SCAN+rVV10": 28.0, "rev-vdW-DF2": 28.1, "optB86b-vdW": 28.7, "LDA": 28.3}, "gap_eV": {"r²SCAN+rVV10": 3.932, "rev-vdW-DF2": 3.229, "rev-vdW-DF2 with spin–orbit coupling": 3.089, "optB86b-vdW": 3.292, "LDA": 3.235, "HSE06": 4.699}, "valence_and_conduction_edges_against_the_vacuum_above_eV": {"r²SCAN+rVV10": [-7.32, -3.388], "rev-vdW-DF2": [-7.119, -3.89], "rev-vdW-DF2 with spin–orbit coupling": [-6.973, -3.884], "optB86b-vdW": [-7.066, -3.774], "LDA": [-6.986, -3.75], "HSE06": [-7.775, -3.075]}, "their_places": {"r²SCAN+rVV10": ["0.24 of the way from Γ to M, with 52% and 48% on the layers from the bottom", "M, with 42% and 58% on the layers from the bottom"], "rev-vdW-DF2 with spin–orbit coupling": ["Γ, with 57% and 43% on the layers from the bottom", "Γ, with 50% and 50% on the layers from the bottom"], "HSE06": ["0.24 of the way from Γ to M, with 51% and 49% on the layers from the bottom", "M, with 43% and 57% on the layers from the bottom"]}}, "bridge": {"sites": "midway between the hollows", "energy_over_the_first_hollow_meV_per_cell": {"r²SCAN+rVV10": 10.94, "LDA": 10.33, "HSE06-D3(BJ)": 12.83}, "spacing_A": {"r²SCAN+rVV10": 3.389, "LDA": 3.252}, "upward_force_left_on_the_upper_layer_eV_per_A_per_cell": {"HSE06-D3(BJ)": -0.037}}, "eclipsed": {"sites": "AbC CbA", "energy_over_the_first_hollow_meV_per_cell": {"r²SCAN+rVV10": 53.67, "LDA": 43.11, "HSE06-D3(BJ)": 66.11}, "spacing_A": {"r²SCAN+rVV10": 3.86, "rev-vdW-DF2": 3.812, "optB86b-vdW": 3.8, "LDA": 3.756}, "upward_force_left_on_the_upper_layer_eV_per_A_per_cell": {"HSE06-D3(BJ)": -0.04}}}, "sliding_between_the_hollows": {"change_in_the_step_from_the_first_to_the_second_mV": {"r²SCAN+rVV10": -1.6, "rev-vdW-DF2": -12.7, "optB86b-vdW": -11.8, "LDA": -14.4, "HSE06-D3(BJ)": -1.8}, "half_the_change_in_polarisation_pC_per_m": {"r²SCAN+rVV10": 0.007, "rev-vdW-DF2": 0.056, "optB86b-vdW": 0.052, "LDA": 0.064, "HSE06-D3(BJ)": 0.008}, "methods_agree_on_that_change's_sign": "yes", "barrier_from_the_lower_hollow_meV_per_cell": {"r²SCAN+rVV10": 10.94, "LDA": 10.33}, "barrier_from_the_lower_hollow_meV_per_A2": {"r²SCAN+rVV10": 0.911, "LDA": 0.893}, "largest_shear_stress_out_of_the_lower_hollow_MPa": {"r²SCAN+rVV10": 216.0, "LDA": 215.0}}, "lone_wall_between_opposite_domains": {"model": "These are worked out from each method's sliding curve and the layer's stiffness, by the continuum Frenkel–Kontorova model of two flat sheets that share the strain, and not from a cell with a wall in it. A shear wall runs along the slip, and a tensile one across it. The width is the slip over its steepest gradient.", "layer's_C11_and_C12_N_per_m": {"r²SCAN+rVV10": [43.5, 16.7], "rev-vdW-DF2": [39.6, 15.3], "optB86b-vdW": [40.6, 15.4], "LDA": [46.5, 16.4]}, "shear_wall's_energy_eV_per_nm": {"r²SCAN+rVV10": 0.396, "rev-vdW-DF2": 0.379, "optB86b-vdW": 0.393, "LDA": 0.41}, "shear_wall's_width_nm": {"r²SCAN+rVV10": 3.25, "rev-vdW-DF2": 3.09, "optB86b-vdW": 3.08, "LDA": 3.42}, "tensile_wall's_energy_eV_per_nm": {"r²SCAN+rVV10": 0.714, "rev-vdW-DF2": 0.685, "optB86b-vdW": 0.706, "LDA": 0.721}, "tensile_wall's_width_nm": {"r²SCAN+rVV10": 5.87, "rev-vdW-DF2": 5.59, "optB86b-vdW": 5.53, "LDA": 6.01}}, "r²SCAN+rVV10_along_the_long_diagonal": {"shift_from_the_eclipsed_stacking_A": [0.0, 1.075, 2.15, 2.688, 3.225], "energy_meV_per_cell": [53.67, 33.14, 0.0, 6.19, 10.94], "spacing_A": [3.86, 3.619, 3.294, 3.351, 3.389], "potential's_step_mV": [0.0, -0.3, 0.8, 0.9, 0.0]}, "r²SCAN+rVV10_structure_in_the_first_hollow": {"cell_A": [[3.225, -1.862, 0.0], [3.225, 1.862, 0.0], [0.0, 0.0, 24.0]], "fractional_positions": {"Br": "0.0000 0.0000 0.3081; 0.6667 0.6667 0.4314; 0.0000 0.0000 0.5686; 0.3333 0.3333 0.6919", "Zn": "0.3333 0.3333 0.3697; 0.6667 0.6667 0.6303"}}, "notes_on_the_results": {"doubts": ["In r²SCAN+rVV10 a smooth curve misses the calculated energies or slopes by over 5% of the barrier, so what is read from that curve is rough. r²SCAN+rVV10's curve is instead drawn through its energies alone, since its forces can ripple across the FFT grid."]}, "run_times": ["r²SCAN+rVV10 relaxation in VASP, 5 runs (3 atoms): 114 to 543 s each on 8 vCPUs (AMD EPYC).", "r²SCAN+rVV10 relaxation in VASP, 6 runs (6 atoms): 146 to 884 s each on 16 vCPUs (AMD EPYC, Intel Xeon).", "r²SCAN+rVV10 single point and bands in VASP (6 atoms): 231 s on 16 vCPUs (AMD EPYC).", "r²SCAN+rVV10 single points in VASP (6 atoms): 883 s on 16 vCPUs (AMD EPYC).", "rev-vdW-DF2 relaxation in VASP, 6 runs (3 to 6 atoms): 33 to 241 s each on 8 vCPUs (AMD EPYC, Intel Xeon).", "rev-vdW-DF2 relaxation in VASP, 3 runs (6 atoms): 317 to 394 s each on 16 vCPUs (AMD EPYC, Intel Xeon).", "rev-vdW-DF2 single point and bands in VASP (6 atoms): 160 s on 16 vCPUs (AMD EPYC).", "rev-vdW-DF2 single point and bands with spin–orbit coupling in VASP (6 atoms): 386 s on 32 vCPUs (AMD EPYC).", "rev-vdW-DF2 single points in VASP (6 atoms): 418 s on 8 vCPUs (AMD EPYC).", "optB86b-vdW relaxation in VASP, 6 runs (3 to 6 atoms): 33 to 363 s each on 8 vCPUs (AMD EPYC, Intel Xeon).", "optB86b-vdW relaxation in VASP, 3 runs (6 atoms): 279 to 348 s each on 16 vCPUs (AMD EPYC, Intel Xeon).", "optB86b-vdW single point and bands in VASP (6 atoms): 183 s on 16 vCPUs (AMD EPYC).", "optB86b-vdW single points in VASP (6 atoms): 573 s on 8 vCPUs (AMD EPYC).", "LDA relaxation in VASP, 6 runs (3 to 6 atoms): 27 to 172 s each on 8 vCPUs (AMD EPYC, Intel Xeon).", "LDA relaxation in VASP, 3 runs (6 atoms): 166 to 475 s each on 16 vCPUs (AMD EPYC).", "LDA single point and bands in VASP (6 atoms): 128 s on 16 vCPUs (AMD EPYC).", "LDA single points in VASP (6 atoms): 365 s on 8 vCPUs (AMD EPYC).", "HSE06-D3(BJ) single point in VASP, 3 runs (6 atoms): 658 to 1,346 s each on 32 vCPUs (AMD EPYC, Intel Xeon).", "r²SCAN+rVV10 single points with spin in VASP (6 atoms): 450 s on 16 vCPUs (AMD EPYC).", "r²SCAN+rVV10 single points of the layers, together and alone, in VASP (6 atoms): 299 s on 16 vCPUs (AMD EPYC)."]}